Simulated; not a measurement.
{"formula": "LiAg2VO4", "space_group": "I-4", "property": "band gap", "method": {"name": "HSE06, without phonons or spin–orbit coupling, but for the values that name the coupling", "program": "dft", "known_error": "In our tests on 25 oxides of early transition metals to which it gave 2 to 4 eV, HSE06 missed the measured gap, mostly an edge of absorption, by 0.4 eV on average, and was usually too wide."}, "notes": ["HSE06's band edges were sought on its k-mesh, at points where the ground state's bands lie at or near their edges, and where its own levels pointed to a narrower gap. So a place that symmetry doesn't fix is usually taken from those bands, and is only rough.", "Coordinates of k are in the reciprocal axes of the conventional cell."], "values": {"band_gap_eV": 2.94, "gap_type": "indirect", "valence_top_at": "near k = (0.48, 0.03, 0.01)", "conduction_bottom_at": "Γ", "least_direct_gap_eV": 3.19, "least_direct_gap_at": "Γ", "band_gap_with_spin_orbit_eV": 2.9}, "structure": {"cell": {"a": 4.959, "c": 8.542}, "sites": [["Li", "2a", 0, 0, 0], ["Ag", "2b", 0, 0, 0.5], ["Ag", "2c", 0, 0.5, 0.25], ["V", "2d", 0, 0.5, 0.75], ["O", "8g", 0.1636, 0.268, 0.866]], "relaxed_in": "r²SCAN", "starting_structure": "a calculated one from the Alexandria database"}, "ground_state": {"method": "r²SCAN", "program": "dft", "energy_above_hull_meV_per_atom": 10, "band_gap_eV": 1.78, "magnetic_order": "none"}, "notes_on_the_results": {"notes": ["The gap with spin–orbit coupling is HSE06's, less the 0.04 eV that the coupling takes from the gap in r²SCAN on this structure."]}, "run_times": {"this_property": ["HSE06 single point with band energies (8 atoms, 5×5×5 k-mesh, bands at 5 k-points): 26 s on 16 vCPUs (Intel Xeon).", "r²SCAN+SOC single point with band energies (8 atoms, 5×5×5 k-mesh, with a search for the band edges over many further k-points): 9 s on 16 vCPUs (AMD EPYC).", "Together these used 9.3 vCPU-minutes.", "Of these, the runs added for a study of the band edges with spin–orbit coupling (methods run: r²SCAN+SOC) used 2.4 vCPU-minutes.", "A calculation may also rest on runs that weren't added for it."]}}